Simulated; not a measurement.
{"formula": "GaSe", "space_group": "P6_3/mmc", "property": "dielectric response", "method": {"name": "r²SCAN perturbation theory for the field, and r²SCAN+rVV10 finite displacements for the vibrations, at 0 K", "program": "dft", "known_error": "In our tests against measurements, in r²SCAN, electronic permittivities of main-group and closed-shell compounds were typically 4% too high (65 crystals), and static ones under 20 were 4% off (85, mostly measured at room temperature)."}, "notes": ["In our tests on crystals that have gaps under 1.5 eV and no Pb or Bi, the electronic permittivity was up to 40% off.", "The indices and the reflectance, at normal incidence, hold well below the gap and above the vibrations, and the polarisability is by Clausius and Mossotti's relation. A single permittivity is a mean over directions, and the single index and the reflectance follow from the mean electronic permittivity. The principal indices are listed lowest first, and the birefringence is their spread.", "Tensors have x along a and y in the plane of a and b, and a Born tensor is that of the atom at its site's listed position, with a row for each direction of the field.", "The listed frequencies are harmonic, at Γ and transverse, with each degenerate set given once. Stability away from Γ wasn't calculated.", "The remaining notes are on the crystal's structure and ground state.", "The gap in r²SCAN+rVV10 is typically 20 to 30% too narrow, by our tests."], "caution": "Some of these results are doubtful; see the notes after them.", "values": {"static_permittivity": 8.86, "electronic_permittivity": 6.78, "ionic_permittivity": 2.07, "refractive_index": 2.6, "principal_refractive_indices": [2.371, 2.714, 2.714], "birefringence": 0.343, "reflectance_below_the_gap": 0.198, "electronic_polarisability_Å3_per_formula_unit": 7.73, "static_permittivity_tensor": [[10.3, 0, 0], [0, 10.3, 0], [0, 0, 5.98]], "electronic_permittivity_tensor": [[7.37, 0, 0], [0, 7.37, 0], [0, 0, 5.62]], "born_charges_e": [{"site": "Ga", "mean": 1.77, "tensor": [[2.22, 0, 0], [0, 2.22, 0], [0, 0, 0.87]]}, {"site": "Se", "mean": -1.77, "tensor": [[-2.22, 0, 0], [0, -2.22, 0], [0, 0, -0.87]]}], "infrared_active_frequencies_cm-1": [213, 239], "permittivity_that_each_adds": [1.95, 0.12], "other_optical_frequencies_cm-1": [18, 36, 57, 59, 129, 135, 208, 208, 213, 247, 310, 310], "highest_polar_longitudinal_frequency_cm-1": 252}, "measured": ["Measured: electronic permittivity 5.76 (hexagonal, along c).", "Measured: electronic permittivity 7.44 (hexagonal, in the basal plane).", "Measured: highest zone-centre phonon 306.4 cm⁻¹ (hexagonal layered (beta), single crystal, Raman scattering).", "Measured on GaSe (phase not stated): refractive index 3 (at 514 nm).", "Measured on GaSe (phase not stated): refractive index 2.94 (at 589 nm).", "Measured on GaSe (phase not stated): size of the birefringence 0.35 (single crystal, approximate).", "Measured on GaSe (hexagonal, P-6m2): size of the birefringence 0.34 (approximate).", "Measured on GaSe (phase not stated): size of the birefringence 0.373 (single crystal, negative (ne < no)).", "Measured: static permittivity 10.6 (hexagonal, in the basal plane).", "Measured: static permittivity 6.18 (hexagonal, along c)."], "structure": {"cell": {"a": 3.754, "c": 16.118}, "sites": [["Ga", "4f", "1/3", "2/3", 0.1746], ["Se", "4f", "1/3", "2/3", 0.6027]], "relaxed_in": "r²SCAN+rVV10", "starting_structure": "a measured one from the Crystallography Open Database"}, "ground_state": {"method": "r²SCAN+rVV10", "program": "dft", "energy_above_hull_meV_per_atom": 0, "magnetic_order": "none"}, "notes_on_the_results": {"notes": ["Of the 2.07 that the ions add to the mean permittivity, 1.95 comes from the vibration at 213 cm⁻¹ (kinetic energy 53% Ga and 47% Se). The polar vibrations' mean frequency, weighted by what each adds and taken over inverse squares, is 214 cm⁻¹.", "The lowest optical vibration's kinetic energy is 53% Se and 47% Ga, and the highest one's 85% Ga and 15% Se.", "The lowest frequency is too near zero to tell whether the crystal would distort, since for such a vibration a real one under 20 cm⁻¹ can't be told from an imaginary one.", "The structure's symmetry forbids piezoelectricity."]}, "run_times": {"this_property": ["r²SCAN+rVV10 finite-difference Γ-point phonons with their ground state (8 atoms, 128 k-points): 27 s on 16 vCPUs (AMD EPYC).", "r²SCAN DFPT permittivity and Born charges with their ground state (8 atoms, 128 k-points, 784-point k-mesh for the field's response in a reduced basis): 80 s on 16 vCPUs (AMD EPYC).", "Together these used 29 vCPU-minutes."]}}